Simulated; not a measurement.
{"formula": "K3B6O10Cl", "space_group": "R3m", "property": "the gap in a hybrid made for molecules, with unscreened exchange at long range", "method": {"name": "a long-range corrected hybrid, starting from the crystal as relaxed in r²SCAN", "program": "dft", "settings": {"hybrid": "LC-wPBE"}, "run_in": "LC-ωPBE", "as_run": ["The DFT code calculated the crystal as relaxed in r²SCAN, with no atom moved, in LC-ωPBE, which has no exact exchange at short range and 100% at long range, on PBE."], "in_general": "CAM-B3LYP (Yanai et al., 2004) and LC-ωPBE (Vydrov and Scuseria, 2006) lack a crystal's screening. Spin–orbit coupling and zero-point motion are left out. Allowing for those, in our tests CAM-B3LYP's gaps were 1 to 3 eV too wide in semiconductors and main-group oxides, and LC-ωPBE's 4 to 5, reaching 5 and 7 with partly filled d shells. CAM-B3LYP was within about 1 eV in alkali halides and alkaline-earth fluorides. The DFT code gives the levels and the moments. Our own scripts find the band edges, taking levels between the k-mesh's points from a like hybrid of shorter range."}, "notes": ["The DFT code calculated the crystal as relaxed in r²SCAN, with no atom moved, in LC-ωPBE, which has no exact exchange at short range and 100% at long range, on PBE."], "structure": {"cell": {"a": 10.073, "c": 8.86}, "sites": [["K", "9b", 0.1538, 0.8462, 0], ["B", "9b", 0.1506, 0.8494, 0.5538], ["B", "9b", 0.246, 0.754, 0.3354], ["O", "3a", 0, 0, 0.6601], ["O", "9b", 0.2228, 0.7772, 0.4925], ["O", "18c", 0.0994, 0.4319, 0.257], ["Cl", "3a", 0, 0, 0.2098]], "relaxed_in": "r²SCAN", "starting_structure": "a measured one from the Crystallography Open Database"}, "values": {"band_gap_by_LC-ωPBE_in_eV": 12.56}, "notes_on_the_results": {"notes": ["Band gap (LC-ωPBE): 12.56 eV, direct, at Γ. r²SCAN's own gap is 6.11 eV, and direct."]}, "run_times": {"this_calculation": ["LC-ωPBE single point (20 atoms, 3×3×3 k-mesh): 27 s on 16 vCPUs (AMD EPYC).", "The DFT code, double-range-separated hybrid single point with band energies (20 atoms, 3×3×3 k-mesh, bands at 3 k-points): 37 s on 16 vCPUs (AMD EPYC).", "Together these used 17 vCPU-minutes."]}}